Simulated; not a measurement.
{"formula": "LaMg", "space_group": "Pm-3m", "property": "Bader charges", "method": {"name": "r²SCAN, with Bader's analysis of the density", "program": "our DFT code", "known_error": "In our tests on over 100 crystals, our DFT code's and VASP's mean charges of an element differed by 0.01 e in the median, and by about 0.3 e at most, in perchlorates, where our DFT code's match a calculation with all the electrons."}, "notes": ["A Bader charge is not an oxidation state: in a salt it's usually smaller, and in an alloy it also counts how the atoms share the space.", "Our own script averages the atoms' charges, and gives any maximum of the density on a bond between two like atoms of a non-metal or metalloid to those atoms.", "Electrons between the atoms, as in an electride, count as an atom's unless the density has a maximum there."], "values": {"mean_charges_e": {"La": 0.64, "Mg": -0.64}, "mean_basin_volumes_Å3": {"La": 32.9, "Mg": 30.1}}, "structure": {"cell": {"a": 3.98}, "sites": [["La", "1a", 0, 0, 0], ["Mg", "1b", 0.5, 0.5, 0.5]], "relaxed_in": "r²SCAN", "starting_structure": "a measured one from the Crystallography Open Database"}, "ground_state": {"method": "r²SCAN", "program": "our DFT code", "energy_above_hull_meV_per_atom": 0, "magnetic_order": "none"}, "run_times": {"this_property": ["Our DFT code, r²SCAN single point with Bader charges (2 atoms, 3,456 k-points): 2 s on 4 vCPUs (AMD EPYC)."]}}